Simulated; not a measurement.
{"formula": "MnPdAs", "space_group": "Pm", "property": "relaxed structure and formation energy", "method": {"name": "r²SCAN", "program": "dft", "known_error": "On magnetic metals in our tests, it missed measured formation enthalpies by 0.08 eV per atom and volumes by 2% on average. Its competing phases and elements may have used any of our builds. Put on one zero, their energies agreed within 0.13 meV per atom in nine of ten, but about one magnetic run in fifty ended in another state."}, "notes": ["A learned potential took the relaxation's first steps, and DFT finished it. No distortion of lower symmetry was looked for, except any that an order of spins or orbitals brings, so the crystal may be unstable against one.", "The hull is built from a list of measured and predicted phases of these elements, in the same method. Most of those were relaxed by a learned potential and then loosely by DFT, which in a few left the potential's cell as it was.", "In our tests the cohesive energies of 22 transition metals missed by 0.4 eV per atom on average, and a compound carries its elements' errors in proportion.", "The states at the Fermi level are averaged over about 0.1 eV.", "A label such as Mn1 counts that element's sites, in the structure's order.", "r²SCAN can give a metal moments that are too large, or that the real one lacks, and can choose the wrong order.", "r²SCAN's large moments on Mn made several metals' volumes over 5% too large in our tests."], "caution": "Some of these results are doubtful; see the notes after them.", "structure": {"cell": {"a": 6.654, "b": 3.626, "c": 6.746, "beta": 119.1}, "sites": [["Mn", "1a", 0, 0, 0], ["Mn", "1a", 0.2584, 0, 0.7267], ["Mn", "1a", 0.5276, 0, 0.2843], ["Pd", "1b", 0.2412, 0.5, 0.3741], ["Pd", "1b", 0.6722, 0.5, 0.0057], ["Pd", "1b", 0.8784, 0.5, 0.617], ["As", "1a", 0.6013, 0, 0.6809], ["As", "1a", 0.9231, 0, 0.3338], ["As", "1b", 0.2743, 0.5, 0.0013]], "relaxed_in": "r²SCAN", "before_relaxation": {"source": "a calculated one from the Open Quantum Materials Database", "space_group": "P-62m", "cell": {"a": 6.265, "c": 3.872}, "sites": [["Mn", "3f", 0.2465, 0, 0], ["Pd", "3g", 0.5911, 0, 0.5], ["As", "1b", 0, 0, 0.5], ["As", "2c", "1/3", "2/3", 0]]}}, "values": {"formation_energy_eV_per_atom": -0.363, "energy_above_hull_meV_per_atom": 93, "cohesive_energy_eV_per_atom": 3.76, "band_gap_eV": 0.0, "states_at_fermi_level_per_eV_per_atom": 0.32, "unenhanced_sommerfeld_coefficient_mJ_per_K2_per_mol_of_atoms": 0.75, "density_g_per_cm3": 8.28, "volume_Å3_per_atom": 15.8, "magnetic_order": "antiferromagnetic", "kind_of_order_is_decided_in_this_method": true, "net_moment_μB_per_formula_unit": 0.0, "dimensions_of_bonding": 3, "is_polar": true, "nearest_neighbours_Å": {"Mn–As": 2.45, "Pd–As": 2.63}, "neighbours": {"Mn1": "4 As (1 at 2.47, 1 at 2.54 and 2 at 2.57 Å), 6 Pd (2 at 2.85, 2 at 2.88 and 2 at 2.93 Å) and 2 Mn at 3.07 Å [MnAs₄ tetrahedron, angles 90 to 118°]", "Mn2 and Mn3": "4 As at 2.45 to 2.58 Å, 6 Pd at 2.90 to 3.08 Å and 1 Mn at 3.07 Å [MnAs₄ tetrahedron, angles 89 to 121°]", "Pd1": "5 As (1 at 2.63, 2 at 2.70 and 2 at 2.91 Å) and 6 Mn (2 at 2.88, 2 at 2.90 and 2 at 2.95 Å)", "Pd2": "5 As (1 at 2.63, 2 at 2.70 and 2 at 2.72 Å) and 6 Mn (2 at 2.85, 2 at 3.06 and 2 at 3.08 Å)", "Pd3": "5 As (1 at 2.65, 2 at 2.75 and 2 at 2.77 Å) and 6 Mn (2 at 2.90, 2 at 2.93 and 2 at 2.95 Å)", "As1": "3 Mn (1 at 2.45 and 2 at 2.47 Å) and 6 Pd (2 at 2.70, 2 at 2.77 and 2 at 2.91 Å)", "As2": "3 Mn (1 at 2.49, 1 at 2.50 and 1 at 2.54 Å) and 6 Pd (2 at 2.70, 2 at 2.72 and 2 at 2.75 Å)", "As3": "6 Mn (2 at 2.56, 2 at 2.57 and 2 at 2.58 Å) and 3 Pd (2 at 2.63 and 1 at 2.65 Å)"}, "shortest_distances_of_other_pairs_Å": {"Pd–Pd": 3.37}, "lowest_mixture_of_other_formulas": [{"formula": "MnPd", "space_group": "P4/mmm", "share_of_atoms": 0.444, "formation_energy_eV_per_atom": -0.544, "structure_is_from": "the Materials Project"}, {"formula": "PdAs2", "space_group": "Pa-3", "share_of_atoms": 0.333, "formation_energy_eV_per_atom": -0.345, "structure_is_from": "the Materials Project"}, {"formula": "MnAs", "space_group": "P6_3/mmc", "share_of_atoms": 0.222, "formation_energy_eV_per_atom": -0.446, "structure_is_from": "the Materials Project"}], "energy_above_that_mixture_meV_per_atom": 93}, "notes_on_the_results": {"notes": ["The crystal's relaxation began in space group P-62m with 9 atoms in the primitive cell, and didn't keep that symmetry.", "Through its 4 As, each Mn shares edges with 2 Mn and 6 Pd, and corners with 10 Mn (Mn–As–Mn 89 to 145°) and 6 Pd. Through its 5 As, each Pd shares edges with 6 Mn and 6 Pd, and corners with 6 Mn and 10 Pd (Pd–As–Pd 115 to 141°).", "The formation energy is relative to antiferromagnetic δ-Mn (lower in r²SCAN than its usual form), fcc Pd (ferromagnetic in r²SCAN, unlike the real metal; the moments lower that metal by about 10 meV per Pd atom) and black As (not its usual form).", "Another structure of this formula, one from the Materials Project in space group P-62m, lies 62 meV per atom below the crystal. That structure has a formation energy of −0.426 eV per atom and 16.1 Å³ per atom, and is listed with 9 atoms in its primitive cell. On its own mesh of k-points, that structure's gap is zero in r²SCAN (a full calculation may find another magnetic order, and a gap that differs by about 1 eV). The Materials Project or the COD lists a sample in that space group.", "A non-collinear magnetic order, of which none was calculated, is likely to be lower."]}, "run_times": {"relaxation_and_ground_state": ["The learned potential PET-OMat, first guess at the structure, which DFT may not use (9 atoms): 9 s on 4 vCPUs (AMD EPYC).", "r²SCAN single point, 10 runs (spin-polarised): from 15 s (9 atoms, 490 k-points, light settings) to 50 s (9 atoms, 832 k-points) on 4 vCPUs, summing to 4.6 min.", "r²SCAN single point, 18 runs (spin-polarised): from 12 s (18 atoms, 180 k-points, light settings) to 65 s (18 atoms, 198 k-points, light settings) on 16 vCPUs, summing to 9.2 min.", "r²SCAN relaxation, 3 runs (spin-polarised): from 66 s (9 atoms, 360 k-points, 9 steps) to 1.8 min (18 atoms, 144 k-points, 7 steps) on 16 vCPUs (Intel Xeon), summing to 4.3 min.", "r²SCAN single point with band energies (18 atoms, 512 k-points, bands at 218 k-points, spin-polarised): 5.5 min on 16 vCPUs (Intel Xeon).", "Together these used 5.4 vCPU-hours."]}}